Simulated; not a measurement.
{"formula": "ZnMn4F10", "space_group": "R-3m", "property": "band gap and magnetic moments under pressure", "method": {"name": "r²SCAN+U (U = 1.7 eV on Mn), from cells of slightly less and more volume with the shape and atoms relaxed, at 0 K", "program": "dft", "known_error": "In our tests of r²SCAN on nine mostly stiff crystals without moments, the gap's dE/d ln V was on average 1.0 eV from the measured one and its dE/dP 7 meV per GPa, though a soft crystal's error per GPa can be many times that, and those tests say nothing of a magnet's slopes."}, "notes": ["The remaining notes are on the crystal's structure and ground state.", "In our tests on five chlorides and bromides, the gap in r²SCAN with a U was up to 1.5 eV too narrow. We have tested no fluoride, whose gap may be several eV too narrow.", "r²SCAN+U can choose the wrong magnetic order, or give one to a crystal that really has none."], "caution": "Some of these results are doubtful; see the notes after them.", "values": {"gap_slope_with_pressure_meV_per_GPa": 3.4, "gap_slope_with_log_volume_eV": -0.4, "least_direct_gap_slope_with_log_volume_eV": -0.44, "log_moment_slope_with_log_volume": 0.05, "hydrostatic_bulk_modulus_GPa": 119}, "structure": {"cell": {"a": 3.644, "c": 44.204}, "sites": [["Zn", "3a", 0, 0, 0], ["Mn", "6c", 0, 0, 0.2006], ["Mn", "6c", 0, 0, 0.398], ["F", "6c", 0, 0, 0.0475], ["F", "6c", 0, 0, 0.1497], ["F", "6c", 0, 0, 0.2516], ["F", "6c", 0, 0, 0.3484], ["F", "6c", 0, 0, 0.449]], "relaxed_in": "r²SCAN+U (U = 1.7 eV on Mn)", "starting_structure": "a calculated one from the Alexandria database"}, "ground_state": {"method": "r²SCAN+U", "program": "dft", "energy_above_hull_meV_per_atom": 50, "band_gap_eV": 3.7, "magnetic_order": "antiferromagnetic"}, "notes_on_the_results": {"notes": ["With 2% less and more volume (steps of 0.02 in ln V), and the shape and atoms relaxed, in the same magnetic order, the pressure changes by +2.49 and −2.27 GPa, which is a bulk modulus of 119 GPa. Each 1% of volume changes a by 0.36% and c by 0.28%.", "The r²SCAN+U gap changes by +9 meV when squeezed and by −7 meV when stretched, so dE/d ln V is −0.40 eV and dE/dP is 3.4 meV per GPa.", "The least direct gap changes by +9 meV when squeezed and by −8 meV when stretched, so its dE/d ln V is −0.44 eV and its dE/dP is 3.7 meV per GPa.", "The integral of the spin density's size, which is 1.31 μB per atom, changes by −0.11% when squeezed and by +0.11% when stretched, so d ln m/d ln V is 0.05.", "A slope of under 1 eV in the volume is within the method's error, so even its sign is unsure.", "The remaining notes are on the crystal's structure and ground state.", "In rougher runs, whose k-points may differ, another magnetic order lies only 2.5 meV per Mn above the one that is given, and has a gap in r²SCAN+U that is about 0.4 eV narrower."]}, "run_times": {"this_property": ["r²SCAN+U relaxation in a fixed cell, 9 runs (30 atoms, 120 k-points, spin-polarised): from 26 s (1 step) to 1.9 min (4 steps) on 16 vCPUs (Intel Xeon), summing to 8.7 min.", "r²SCAN+U single point with band energies, 3 runs (30 atoms, 120 k-points, bands at 31 k-points, spin-polarised): 42 to 50 s each on 16 vCPUs (Intel Xeon), summing to 2.3 min.", "Together these used 2.9 vCPU-hours."]}}